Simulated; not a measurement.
{"material": "amorphous La₃₀Si₂₈Al₂₇Mg₁₅ oxide", "family": "silicate glasses and oxynitrides", "design": {"base": "Al", "second": "Si", "second_percent": 28, "third": "Mg", "third_percent": 15, "fourth": "La", "fourth_percent": 30, "nitrogen": 0}, "nominal_atomic_percent": {"Al": 10.53, "La": 11.7, "Mg": 5.85, "O": 61.01, "Si": 10.92}, "method": "One cell of this glass, which learned potentials quenched from the melt and DFT then relaxed. One cell's values scatter about the glass's. Springs kept the hot anions from pairing. So fast a quench leaves more disorder than a real glass has, and the composition may really crystallise or unmix. VASP then calculated the cells in r²SCAN+rVV10 at one k-point, without spin. A cell counts as relaxed if no force is over 0.15 eV/Å. A learned potential proposes how the ions follow a strain or a field, and directions in which it slides are pinned. That can leave one cell's modulus a fifth too high. The moduli are Voigt's averages, an upper bound. Neighbours are counted within 1.32 times the cation's usual distance to its three nearest anions, and their means are over the cations. The mean bond length averages each kind of bond's median. The formation energy is from the elements' crystals and molecules, whose runs had their own cutoff and k-meshes, with no correction. The electrons' responses are plain r²SCAN's. The spectrum is of independent electrons on a finer mesh, with the empty bands raised by HSE06's shift. Tauc's line is fitted where α is 30,000 to 200,000 per cm, and no gap is given where it ends well below the cells' lowest transitions. The index is at 633 nm, from ε∞ in a finite field, with that spectrum's dispersion.", "check_against_measurements": {"summary": "Against measurements on dense films and bulk glasses of oxides and oxynitrides, this method's mean error, and its root-mean-square error in a change, were: density 1% low and 5% (45 cases); Young's modulus 18% low and 21% (29 cases); index 1% high and 3% (34 cases); dielectric constant κ 3% low and 37% (76 cases); Tauc gap 13% low and 23% (31 cases, and 1 with no value). Over amorphous materials of all sorts, they were 1% high and 2% for 50 bond lengths, and 1% high and 13% for 53 coordination numbers. No formation energy or thermal conductivity was compared.", "properties": {"density": {"bar": "met", "least_change_taken_as_resolved": "12%"}, "Young's modulus": {"bar": "missed, with an error in a change of 21% (23% among films), against a bar of 11% and 64% for predicting no change", "least_change_taken_as_resolved": "26%"}, "refractive index": {"bar": "missed, with an error in a change of 4.1% among films, against a bar of 3.5% and 19% for predicting no change", "least_change_taken_as_resolved": "7%"}, "dielectric constant κ": {"bar": "missed, with an error in a change of 37% (45% among films), against a bar of 15% and 90% for predicting no change", "least_change_taken_as_resolved": "57%"}, "Tauc gap": {"bar": "missed, with an error in a change of 23%, against a bar of 9% and 39% for predicting no change", "least_change_taken_as_resolved": "26%"}, "mean bond length": {"bar": "missed, with an error in a change of 2.7% among films, against a bar of 2% and 22% for predicting no change", "least_change_taken_as_resolved": "4%"}, "mean coordination number": {"bar": "missed, with an error in a change of 13% (15% among films), against a bar of 10% and 69% for predicting no change", "least_change_taken_as_resolved": "17%"}}}, "atoms_in_the_cell": {"Al": 10, "La": 12, "Mg": 6, "O": 61, "Si": 11}, "density_g_per_cm3": 4.313, "youngs_modulus_gpa": 87.179, "mean_coordination": 5.231, "mean_bond_length_angstrom": 2.117, "formation_energy_ev_per_atom": -3.304, "static_dielectric_constant": 14.478, "refractive_index": 1.79, "tauc_gap_ev": 6.208, "bulk_modulus_gpa": 79.925, "shear_modulus_gpa": 33.067, "electronic_dielectric_constant": 3.147, "hse06_gap_between_levels_at_gamma_ev": 5.559, "failures": [], "structure_from_the_learned_potential": {"cubic_cell_side_angstrom": 10.987, "positions_angstrom": {"Al": [[9.487, 0.862, 10.862], [1.608, 5.856, 9.406], [9.243, 10.534, 2.923], [7.025, 0.684, 1.936], [4.447, 8.039, 1.401], [10.228, 7.479, 2.53], [10.129, 10.276, 6.788], [1.874, 6.243, 1.295], [6.874, 10.613, 9.761], [4.593, 1.632, 7.065]], "La": [[7.219, 6.564, 9.635], [7.511, 3.087, 8.945], [9.943, 4.669, 0.752], [4.124, 3.195, 10.502], [1.206, 9.136, 10.491], [4.472, 4.978, 7.325], [4.994, 2.741, 3.964], [3.296, 6.884, 4.514], [8.131, 7.977, 5.764], [1.479, 1.24, 1.602], [4.567, 9.097, 7.42], [8.967, 2.482, 4.496]], "Mg": [[6.209, 10.506, 4.426], [0.583, 9.985, 4.471], [7.023, 6.281, 2.33], [7.563, 8.807, 1.239], [4.077, 6.555, 9.976], [1.28, 7.814, 6.958]], "O": [[7.716, 4.28, 0.112], [7.05, 10.415, 8.028], [2.656, 2.801, 3.173], [7.951, 9.236, 10.284], [1.944, 10.404, 2.952], [1.195, 6.451, 5.454], [8.536, 10.61, 5.932], [8.77, 7.035, 1.578], [7.545, 9.915, 2.915], [3.717, 0.974, 0.552], [6.358, 2.212, 1.171], [6.762, 5.784, 6.728], [5.633, 4.903, 9.53], [7.932, 1.013, 10.015], [4.414, 0.11, 3.831], [8.759, 0.555, 1.476], [3.747, 9.327, 0.417], [5.943, 0.758, 6.184], [3.407, 7.092, 6.783], [8.48, 7.888, 8.093], [1.795, 9.569, 8.032], [0.374, 3.646, 8.27], [10.124, 9.062, 3.226], [0.467, 6.181, 8.109], [1.034, 5.377, 0.007], [4.161, 2.968, 6.059], [3.254, 0.514, 7.177], [4.967, 5.277, 4.855], [0.585, 0.227, 6.301], [3.056, 4.904, 9.194], [1.805, 2.701, 10.479], [6.113, 10.573, 0.798], [2.34, 7.404, 9.619], [2.663, 9.25, 5.07], [1.082, 1.101, 8.643], [8.498, 3.52, 2.368], [10.246, 8.032, 10.065], [10.609, 8.775, 6.054], [7.301, 6.377, 4.219], [2.016, 5.335, 2.811], [6.095, 7.557, 1.157], [0.767, 7.535, 1.632], [10.271, 0.65, 3.787], [5.362, 7.612, 8.995], [7.055, 3.766, 4.973], [5.158, 2.424, 8.538], [9.13, 4.927, 8.813], [6.994, 1.307, 3.619], [9.846, 10.179, 8.526], [0.355, 3.327, 2.1], [10.193, 6.157, 3.749], [3.557, 6.595, 0.953], [6.065, 8.915, 5.615], [5.079, 10.671, 9.572], [0.57, 4.007, 4.559], [6.023, 4.571, 2.169], [10.006, 5.05, 6.253], [8.183, 1.87, 7.062], [10.185, 2.419, 10.232], [10.986, 0.036, 0.252], [4.041, 8.623, 3.001]], "Si": [[0.011, 5.507, 4.986], [7.43, 0.45, 6.858], [4.579, 10.683, 0.124], [1.448, 3.857, 3.173], [7.121, 3.611, 1.497], [1.715, 0.121, 7.493], [0.643, 2.467, 9.394], [3.297, 9.944, 3.725], [10.421, 4.954, 7.855], [9.19, 8.845, 9.189], [6.587, 5.293, 5.179]]}}, "structure_relaxed_by_dft": {"cubic_cell_side_angstrom": 10.904, "positions_angstrom": {"Al": [[9.44, 0.561, 10.465], [1.579, 5.856, 9.239], [9.121, 10.126, 2.934], [7.229, 1.124, 1.42], [4.508, 7.894, 1.429], [10.293, 7.177, 2.513], [10.063, 10.536, 6.912], [1.947, 6.144, 1.223], [6.646, 10.718, 9.673], [4.578, 1.622, 6.793]], "La": [[7.214, 6.598, 9.72], [7.382, 3.257, 8.753], [10.021, 4.398, 0.837], [3.895, 2.912, 10.245], [1.285, 8.967, 10.586], [4.398, 4.815, 7.197], [5.029, 2.561, 3.747], [3.177, 6.686, 4.474], [8.182, 8.148, 5.568], [1.222, 1.109, 1.871], [4.483, 8.963, 7.365], [8.934, 2.3, 4.25]], "Mg": [[6.171, 10.346, 4.199], [0.598, 9.532, 4.454], [7.234, 6.435, 2.452], [7.299, 9.171, 1.238], [4.106, 6.372, 9.836], [1.247, 7.92, 7.002]], "O": [[7.778, 4.408, 0.0], [6.799, 10.776, 7.959], [2.662, 2.615, 3.176], [7.657, 9.274, 10.119], [1.901, 10.082, 2.928], [0.911, 6.879, 5.286], [8.521, 10.715, 5.934], [8.984, 6.574, 1.487], [7.578, 9.281, 3.236], [3.442, 0.946, 0.736], [5.939, 2.494, 0.927], [6.731, 5.124, 6.783], [5.543, 4.845, 9.533], [7.664, 1.12, 10.329], [4.34, 0.038, 3.768], [8.671, 10.795, 1.3], [3.762, 9.221, 0.548], [5.965, 0.938, 5.828], [3.323, 6.932, 6.702], [8.375, 8.032, 7.954], [1.724, 9.708, 8.164], [0.406, 3.768, 8.347], [10.053, 8.667, 3.376], [0.429, 6.257, 7.966], [0.897, 5.589, 10.832], [4.079, 2.929, 5.793], [3.323, 0.445, 7.021], [5.033, 5.272, 4.785], [0.529, 0.692, 6.674], [2.943, 4.769, 9.122], [1.317, 2.935, 10.858], [5.973, 10.663, 1.005], [2.413, 7.376, 9.389], [2.654, 9.115, 5.112], [1.713, 1.495, 8.815], [8.282, 2.787, 1.81], [10.071, 8.205, 10.02], [10.591, 9.041, 6.219], [7.468, 6.265, 4.396], [2.088, 5.07, 2.57], [6.201, 7.571, 1.174], [0.978, 7.468, 1.789], [10.22, 0.397, 3.629], [5.362, 7.557, 8.935], [7.085, 3.608, 4.621], [5.08, 2.458, 8.26], [9.016, 5.022, 8.673], [7.055, 1.078, 3.25], [9.528, 10.459, 8.684], [0.134, 3.16, 2.771], [10.28, 5.708, 3.57], [3.617, 6.5, 0.874], [6.047, 8.954, 5.687], [4.877, 10.792, 9.671], [1.297, 4.328, 4.868], [6.289, 4.744, 2.213], [10.032, 4.929, 6.151], [8.139, 2.067, 6.911], [9.963, 2.179, 9.83], [0.131, 0.048, 0.132], [4.076, 8.405, 3.067]], "Si": [[0.138, 5.518, 4.981], [7.341, 0.678, 6.692], [4.45, 10.666, 0.338], [1.556, 3.755, 3.351], [6.993, 3.716, 1.246], [1.815, 0.338, 7.619], [0.612, 2.545, 9.449], [3.28, 9.743, 3.724], [10.333, 4.987, 7.776], [8.987, 8.94, 9.126], [6.643, 5.082, 5.144]]}}, "run_times": ["melt and quench on the learned potential PET-MAD-S 1.6 (with VASP's single points, to correct its pressure), 6 runs (97 to 100 atoms): 6,671 to 7,805 s each on 4 vCPUs (AMD EPYC).", "r²SCAN+rVV10 relaxation in VASP, 6 runs (97 to 100 atoms): 335 to 1,725 s each on 16 vCPUs (AMD EPYC, Intel Xeon).", "r²SCAN response to a field in VASP, 4 runs (100 atoms): 1,223 to 2,153 s each on 16 vCPUs (AMD EPYC, Intel Xeon).", "r²SCAN+rVV10 force constants in VASP, 4 runs (100 atoms): 841 to 1,372 s each on 16 vCPUs (AMD EPYC).", "r²SCAN+rVV10 elastic constants in VASP, 6 runs (97 to 100 atoms): 1,210 to 2,910 s each on 16 vCPUs (AMD EPYC, Intel Xeon).", "HSE06 levels in VASP, 4 runs (100 atoms): 226 to 365 s each on 16 vCPUs (AMD EPYC).", "r²SCAN optical spectrum in VASP, 4 runs (100 atoms): 567 to 1,029 s each on 16 vCPUs (AMD EPYC)."]}